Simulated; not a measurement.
{"formula": "LiH2PO3", "space_group": "Pna2_1", "property": "lattice thermal conductivity", "of": {"temperature_K": 300}, "method": {"name": "the phonons' Boltzmann equation with three-phonon, four-phonon and isotope scattering, and wave-like tunnelling between branches, on forces from r²SCAN", "program": "The DFT code, and phono3py 4.13, with our own scripts for the force constants, the four-phonon rates and the isotopes' scattering", "known_error": "In our test of r²SCAN near 300 K on 44 crystals that are bonded in three dimensions, it lay typically 13% above single crystals' measured values and 50% above polycrystals', and one in ten was off by a factor of 2. None of those was a metal or a magnet, or held hydrogen. Our first tests had four-phonon rates from the quartic constants alone. With this record's method, on r²SCAN's or r²SCAN+rVV10's forces from the DFT code, 68 crystals' conductivities near 300 K lay a median of 12% above their measured values, and missed them by a factor of 1.3 on average. Most of those have no molecular ion."}, "notes": ["The crystal is taken as perfectly ordered, and any mixing of its elements on one kind of site, as in a solid solution, would usually lower the conductivity, and greatly if their masses differ widely.", "The conductivity is a mean over directions, for the perfect lattice as it is at 0 K, whether or not that survives to this temperature.", "The force constants were fitted to the forces in 70 randomly displaced supercells, with Born charges found by perturbation theory with r²SCAN.", "The strongest bonds set the cubic forces' share, which says little of a loosely held atom.", "The carriers' medians are weighted by the heat that each mode carries, and that of the free path needn't be the product of the other two. These medians follow whichever modes still carry the heat, so more scattering can raise them.", "Branches are counted from the lowest at each wavevector.", "The phonons' mesh has 189 wavevectors, and a listed mode's share of the heat is that of all its equivalent wavevectors together. The modes nearest Γ also stand for the longer waves that the mesh misses, so their shares, and those of the lowest frequencies, depend on the mesh.", "Tunnelling between branches is in the conductivity, and is left out of the shares of the heat and of the medians.", "Hydrogen's zero-point motion is large, and its effect on the force constants is left out. In our test, r²SCAN gave LiH 1.5 times its measured conductivity, and NaH 3 times a pressed pellet's.", "An element's sites are numbered in the order in which the structure lists them.", "Wavevectors q are in the reciprocal axes of the conventional cell.", "The remaining notes are on the crystal's structure and ground state.", "The gap in r²SCAN is typically 20 to 30% too narrow, by our tests."], "values": {"conductivity_W_per_m_K": 3.2, "conductivity_by_axis_W_per_m_K": {"a": 2.6, "b": 2.9, "c": 4.0}, "isotopically_pure_conductivity_W_per_m_K": 3.2, "conductivity_in_100_nm_grains_W_per_m_K": 2.6, "conductivity_by_axis_within_one_100_nm_grain_W_per_m_K": {"a": 2.2, "b": 2.4, "c": 3.2}, "frequency_below_which_heat_is_carried_in_100_nm_grains_cm-1": {"50%": 66, "90%": 176}, "percent_of_heat_by_the_lowest_three_branches_in_100_nm_grains": 58, "lattice_thermal_diffusivity_mm2_per_s": 1.5, "isochoric_heat_capacity_MJ_per_m3_K": 2.1, "heat_carriers": {"median_free_path_nm": null, "median_speed_km_per_s": 2.3, "median_lifetime_ps": null, "percent_of_heat_capacity_that_carries_half_the_heat": null}, "frequency_below_which_heat_is_carried_cm-1": {"50%": 58, "90%": 157}, "percent_of_heat_by_frequency_cm-1": {"0 to 50": 41, "50 to 75": 23, "75 to 100": 14, "100 to 125": 8, "125 to 150": 3, "150 to 175": 3, "175 to 200": 3, "200 to 225": 1, "225 to 250": 0, "over 250": 5}, "percent_of_heat_by_branch": {"1": 25, "2": 26, "3": 13, "4": 6, "5": 6, "6": 2, "7 to 84": 21}, "modes_that_carry_the_most_heat": [{"branch": 2, "at": "q = (0, 0, 1/7)", "equivalent_wavevectors": 2, "frequency_cm-1": 26, "speed_km_per_s": 2.7, "lifetime_ps": null, "percent_of_heat": null}, {"branch": 3, "at": "q = (0, 1/9, 0)", "equivalent_wavevectors": 2, "frequency_cm-1": 33, "speed_km_per_s": 4.2, "lifetime_ps": null, "percent_of_heat": null}, {"branch": 2, "at": "q = (1/3, 1/9, 1/7)", "equivalent_wavevectors": 8, "frequency_cm-1": 46, "speed_km_per_s": 2.7, "lifetime_ps": null, "percent_of_heat": null}, {"branch": 2, "at": "q = (1/3, 1/9, 0)", "equivalent_wavevectors": 4, "frequency_cm-1": 35, "speed_km_per_s": 2.8, "lifetime_ps": null, "percent_of_heat": null}, {"branch": 1, "at": "q = (1/3, 0, 0)", "equivalent_wavevectors": 2, "frequency_cm-1": 28, "speed_km_per_s": 2.7, "lifetime_ps": null, "percent_of_heat": null}, {"branch": 2, "at": "q = (1/3, 0, 1/7)", "equivalent_wavevectors": 4, "frequency_cm-1": 42, "speed_km_per_s": 3.0, "lifetime_ps": null, "percent_of_heat": null}, {"branch": 1, "at": "q = (0, 1/9, 1/7)", "equivalent_wavevectors": 4, "frequency_cm-1": 29, "speed_km_per_s": 2.6, "lifetime_ps": null, "percent_of_heat": null}, {"branch": 2, "at": "q = (0, 1/9, 1/7)", "equivalent_wavevectors": 4, "frequency_cm-1": 33, "speed_km_per_s": 2.6, "lifetime_ps": null, "percent_of_heat": null}], "heat_capacity_weighted_anharmonic_linewidth_percent_of_frequency": 2.1, "cubic_forces_at_classical_thermal_displacements_percent_of_harmonic": 16, "four_phonon_percent_of_heat_carrying_phonons_scattering": 10, "tunnelling_percent_of_conductivity": 13}, "structure": {"cell": {"a": 11.033, "b": 5.048, "c": 5.154}, "sites": [["Li", "4a", 0.0796, 0.0141, 0], ["H", "4a", 0.1282, 0.5762, 0.396], ["H", "4a", 0.1599, 0.5013, 0.8632], ["P", "4a", 0.1537, 0.32, 0.4836], ["O", "4a", 0.0693, 0.1218, 0.3614], ["O", "4a", 0.1229, 0.3337, 0.7852], ["O", "4a", 0.2124, 0.771, 0.9414]], "relaxed_in": "r²SCAN", "starting_structure": "a calculated one from the Materials Project"}, "ground_state": {"method": "r²SCAN", "program": "dft", "energy_above_hull_meV_per_atom": 2, "magnetic_order": "none"}, "notes_on_the_results": {"notes": ["The isotopes' scattering is by Tamura's formula, with each atom's density of modes from our own sum over 11,904 wavevectors, in place of phono3py's widths.", "The four-phonon rates are our own sum of the golden rule. Beside the quartic constants, their amplitude has the cubic ones in second order, which cancel much of the quartic term where stiff bonds swing.", "Resonances, which the three-phonon rates already count, are subtracted from the four-phonon ones, and a rate that then falls below zero is set to zero.", "The conductivity along a may not be converged, since the mesh of phonons has no more wavevectors along a than the coarser one that checks it.", "In a piezoelectric crystal single modes' lifetimes are sensitive to the dynamical quadrupoles, which are left out. So the listed modes have no lifetimes or shares of the heat, and only the speed is given for the carriers.", "The conductivity would be 11% higher without four-phonon scattering, and 2% lower in the relaxation-time approximation.", "Our own correction for the longest sound waves, which phono3py's mesh samples poorly, gives 13% of the conductivity.", "The grains' walls are taken to scatter every phonon. The conductivity in grains includes 0.41 W/(m K) of tunnelling, which was calculated again with the walls' scattering added to the modes' widths. The values by axis within one grain include tunnelling.", "Tunnelling isn't calculated again for the mean values without four-phonon scattering and with one isotope of each element, but is held at 0.40 W/(m K).", "By the fitted force constants, the lowest optical mode at Γ is 75 cm⁻¹, moving the atoms mostly along c, with 57% of its kinetic energy on O (30% on O3 and 18% on O2) and 37% on P; and the lowest mode of the waves that double the cell, at q = (1/2, 0, 0), is 39 cm⁻¹, with 56% of its kinetic energy on O (21% on O1 and 18% on O2) and 34% on P. Under 40 cm⁻¹ the fit can be off by tens of cm⁻¹, and can hide a weak instability. A mode can be low because its atoms are heavy, so these shares needn't show which atom is held most loosely.", "A separate calculation of its harmonic spectrum, by frozen waves, found no imaginary mode at its own wavevectors."]}, "run_times": {"this_property": ["Drawing of randomly displaced supercells: 3 s on 4 vCPUs (AMD EPYC).", "r²SCAN single point, 74 runs: from 5 s (84 atoms, 4 k-points) to 19 s (140 atoms, 2×2×2 k-mesh) on 16 vCPUs (AMD EPYC), summing to 11 min.", "r²SCAN DFPT permittivity and Born charges with their ground state (28 atoms, 32 k-points, further k-points of its own for the field's response): 9 s on 16 vCPUs (AMD EPYC).", "phono3py and our own script, phonon Boltzmann transport with three-phonon scattering and randomly sampled four-phonon processes, after a fit of force constants to given forces (28 atoms, 189 three-phonon q-points): 32 min on 16 vCPUs (AMD EPYC).", "Together these used 12 vCPU-hours."]}}